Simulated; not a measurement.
{"formula": "Y2AgAuO4", "space_group": "P-6m2", "property": "relaxed structure and formation energy", "method": {"name": "r²SCAN", "program": "dft", "known_error": "On oxides and halides in our tests, it missed measured formation enthalpies by 0.07 eV per atom and volumes by 1% on average. Its competing phases and elements may have used one too. Put on one zero, their energies agreed within 0.13 meV per atom in nine of ten, but about one magnetic run in fifty ended in another state."}, "notes": ["A learned potential took the relaxation's first steps, and DFT finished it. No distortion of lower symmetry was looked for, except any that an order of spins or orbitals brings, so the crystal may be unstable against one.", "The values with spin–orbit coupling rest on a further run, with no atom moved. All the others leave it out.", "The hull is built from a list of measured and predicted phases of these elements, in the same method. Most of those were relaxed by a learned potential and then loosely by DFT, which in a few left the potential's cell as it was.", "In our tests the cohesive energies of 22 transition metals missed by 0.4 eV per atom on average, and a compound carries its elements' errors in proportion.", "A label such as O1 counts that element's sites, in the structure's order.", "The formation energy is relative to fcc Ag, hcp Y (ferromagnetic in r²SCAN, unlike the real metal; the moments lower that metal by about 40 meV per Y atom), fcc Au and O₂ molecules.", "Our list of phases has no other structure of this formula, so none was compared.", "r²SCAN puts Cu's and Ag's filled d levels too high, so such a compound's gap is typically 0.8 to 1.5 eV too narrow, and can close.", "With spin–orbit coupling a gap in r²SCAN is usually too narrow, so it needn't be nearer the real one than the gap without."], "structure": {"cell": {"a": 3.529, "c": 12.233}, "sites": [["Ag", "1a", 0, 0, 0], ["Y", "2h", "1/3", "2/3", 0.2528], ["Au", "1f", "2/3", "1/3", 0.5], ["O", "2g", 0, 0, 0.1682], ["O", "2i", "2/3", "1/3", 0.3348]], "relaxed_in": "r²SCAN", "before_relaxation": {"source": "a calculated one from the Open Quantum Materials Database", "space_group": "P-6m2", "cell": {"a": 3.523, "c": 12.343}, "sites": [["Ag", "1a", 0, 0, 0], ["Y", "2h", "1/3", "2/3", 0.2523], ["Au", "1f", "2/3", "1/3", 0.5], ["O", "2g", 0, 0, 0.1677], ["O", "2i", "2/3", "1/3", 0.3347]]}}, "values": {"formation_energy_eV_per_atom": -2.461, "energy_above_hull_meV_per_atom": 51, "cohesive_energy_eV_per_atom": 5.7, "band_gap_eV": 2.66, "gap_is_direct": false, "least_direct_gap_eV": 3.06, "density_g_per_cm3": 6.88, "volume_Å3_per_atom": 16.49, "magnetic_order": "none", "formation_energy_with_spin_orbit_eV_per_atom": -2.457, "band_gap_with_spin_orbit_eV": 2.45, "least_direct_gap_with_spin_orbit_eV": 2.8, "dimensions_of_bonding": 3, "is_polar": false, "nearest_neighbours_Å": {"Au–O": 2.02, "Ag–O": 2.06, "Y–O": 2.27}, "neighbours": {"Ag": "2 O at 2.06 Å (180° apart)", "Y": "6 O (3 at 2.27 and 3 at 2.29 Å) [YO₆ octahedron, angles 78 to 102°]", "Au": "2 O at 2.02 Å (180° apart)", "O1": "1 Ag at 2.06 Å and 3 Y at 2.29 Å", "O2": "1 Au at 2.02 Å and 3 Y at 2.27 Å"}, "shortest_distances_of_other_pairs_Å": {"Ag–Ag": 3.53, "Y–Y": 3.53, "Au–Au": 3.53, "Y–Au": 3.65, "Ag–Y": 3.7}, "lowest_mixture_of_other_formulas": [{"formula": "Y3AuO6", "space_group": "P-1", "share_of_atoms": 0.833, "formation_energy_eV_per_atom": -3.003, "structure_is_by_analogy": true}, {"formula": "Ag3Au", "space_group": "Pm-3m", "share_of_atoms": 0.167, "formation_energy_eV_per_atom": -0.059, "structure_is_from": "the Materials Project"}], "energy_above_that_mixture_meV_per_atom": 51}, "notes_on_the_results": {"notes": ["Through its 6 O, Y shares edges with 6 Y. That count leaves out Ag and Au.", "No moments survive from a start with parallel spins.", "The band gap is indirect, from L to Γ. The least direct gap lies at M."]}, "run_times": {"relaxation_and_ground_state": ["The learned potential PET-MAD, first guess at the structure, which DFT may not use (8 atoms): 12 s on 4 vCPUs (AMD EPYC).", "r²SCAN single point, 3 runs (8 atoms): from 8 s (72 k-points) to 11 s (363 k-points) on 4 vCPUs (AMD EPYC), summing to 30 s.", "r²SCAN relaxation (8 atoms, 98 k-points, 5 steps): 12 s on 4 vCPUs (AMD EPYC).", "r²SCAN single point with band energies, 2 runs (8 atoms, 98 k-points): 9 s (bands at 21 k-points) and 14 s (bands at 58 k-points) on 4 vCPUs (AMD EPYC).", "r²SCAN+SOC single point with band energies (8 atoms, 72 k-points, bands at 9 k-points): 18 s on 4 vCPUs (AMD EPYC).", "r²SCAN+SOC single point with band energies (8 atoms, 72 k-points, with a search for the band edges over many further k-points): 9 s on 16 vCPUs (AMD EPYC).", "Together these used 8.7 vCPU-minutes."]}}